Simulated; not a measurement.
{"formula": "La2Sb2TeS", "space_group": "P4mm", "property": "electric field gradients and quadrupole couplings", "method": {"name": "r²SCAN+rVV10", "program": "dft", "known_error": "In our tests on 74 crystals, 83 quadrupole couplings of various elements lay typically 10% from the measured ones, and within 25% four times in five, though small ones can be far off."}, "notes": ["The gradients are for atoms at rest. Vzz is the tensor's principal value of largest size. A coupling is the size of eQVzz/h, for the isotope's tabulated quadrupole moment Q (Stone, IAEA, INDC(NDS)-0833, 2021). A site's number counts its element's sites in the structure's order.", "Spin–orbit coupling is left out, which can move the gradients at and beside Sb and Te. In our tests it moved some heavy elements' by next to nothing, and Bi's in Bi₂Se₃ by over half."], "structure": {"cell": {"a": 4.283, "c": 9.443}, "sites": [["La", "1a", 0, 0, 0], ["La", "1b", 0.5, 0.5, 0.4205], ["Sb", "2c", 0.5, 0, 0.7092], ["Te", "1a", 0, 0, 0.3344], ["S", "1b", 0.5, 0.5, 0.0747]], "relaxed_in": "r²SCAN+rVV10", "starting_structure": "a calculated one from the Open Quantum Materials Database"}, "values": {"sites": {"La1": {"Vzz_1e21_V_per_m2": -0.4, "asymmetry": 0.0, "isotope": "139La", "quadrupole_coupling_size_MHz": 2.0, "highest_NQR_line_MHz": 0.429}, "La2": {"Vzz_1e21_V_per_m2": 5.74, "asymmetry": 0.0, "isotope": "139La", "quadrupole_coupling_size_MHz": 28.6, "highest_NQR_line_MHz": 6.12}, "Sb": {"Vzz_1e21_V_per_m2": -45.0, "asymmetry": 0.01, "Vzz_axis": "along c", "isotope": "121Sb", "quadrupole_coupling_size_MHz": 591, "highest_NQR_line_MHz": 177}, "Te": {"Vzz_1e21_V_per_m2": -5.47, "asymmetry": 0.0}, "S": {"Vzz_1e21_V_per_m2": -2.19, "asymmetry": 0.0, "isotope": "33S", "quadrupole_coupling_size_MHz": 3.68, "highest_NQR_line_MHz": 1.84}}}, "ground_state": {"method": "r²SCAN+rVV10", "program": "dft", "energy_above_hull_meV_per_atom": 57, "magnetic_order": "none"}, "notes_on_the_results": {"notes": ["By Löwdin's projections, Sb's p orbital along the axis of Vzz holds 1.43 electrons, and the two across it 0.98 each on average. These counts move charge from anions to cations, so they compare only between sites with like neighbours, and to about 0.03 electron. In our tests such counts followed large changes of a gradient, but not always those of about 10%."]}, "run_times": {"this_property": ["r²SCAN+rVV10 single point with electric field gradients (6 atoms, 216 k-points): 14 s on 4 vCPUs (AMD EPYC).", "r²SCAN+rVV10 single point (6 atoms, 216 k-points): 22 s on 4 vCPUs (AMD EPYC).", "Together these used 2.4 vCPU-minutes."]}}